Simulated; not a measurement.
{"formula": "Ag2Al2TeS3", "space_group": "C2", "property": "point defect", "of": {"defect": "S on Al's site"}, "method": {"name": "HSE06 supercell at one k-point, with the atoms held where r²SCAN left them after a search in PBEsol, and corrected for its size", "program": "VASP 6.6.1, with our DFT code for the band gap and the permittivities, and pydefect 0.10.1 for the correction"}, "notes": ["Charges from +3 to −3 were calculated, in a supercell of 48 atoms whose images lie 10.7 Å apart. There, at one mean-value k-point, away from Γ, VASP relaxed 32 defect structures with PBEsol, and then, with r²SCAN, the best at each charge that the defect held. A relaxation stops, often at its first step in the second functional, once it is predicted to gain under 4 meV more in the first or 8 meV in the second, and that gain is counted. One that runs out of steps may have up to 50 meV left. The size correction (after Kumagai and Oba) uses a static permittivity of 8.0 to 8.7 by axis.", "Only the nearest neighbours are listed, so longer bonds may be left out.", "The remaining notes are on the crystal's structure and ground state.", "r²SCAN puts Cu's and Ag's filled d levels too high, so such a compound's gap is typically 0.6 to 1.1 eV too narrow, and can close."], "caution": "Some of these results are doubtful; see the notes after them.", "structure": {"cell": {"a": 12.043, "b": 5.796, "c": 6.028, "beta": 117.45}, "sites": [["Ag", "4c", 0.1412, 0, 0.8708], ["Al", "4c", 0.1313, 0.544, 0.3967], ["Te", "2a", 0, 0.3008, 0], ["S", "2b", 0, 0.7446, 0.5], ["S", "4c", 0.2496, 0.2874, 0.6989]], "relaxed_in": "r²SCAN", "starting_structure": "a calculated one from the Open Quantum Materials Database"}, "values": {"host_band_gap_eV": 2.6, "stable_charges": null, "transition_levels": [{"charges": "+2/0", "above_valence_band_eV": null, "below_conduction_band_eV": null}, {"charges": "0/-1", "above_valence_band_eV": 0.9, "below_conduction_band_eV": 1.7}, {"charges": "-1/-3", "above_valence_band_eV": 2.1, "below_conduction_band_eV": 0.49}]}, "ground_state": {"method": "r²SCAN", "program": "our DFT code", "energy_above_hull_meV_per_atom": 49, "magnetic_order": "none"}, "notes_on_the_results": {"notes": ["VASP then ran HSE06 on eight of the defect's structures and on the perfect cell, with the atoms held. Those are the states that were stable in r²SCAN or might become so, and the hybrid hasn't tested any other charge. The valence-band top is the perfect cell's highest level, moved by r²SCAN's step from its k-point to the true top, and the gap of 2.6 eV is HSE06's by our DFT code. These values leave out spin–orbit coupling, which narrows the ground state's gap by 0.05 eV.", "At a charge of +1 it was run only without spin, between two states that have spin. So a lower state there may have been missed, and the level that skips it isn't settled.", "As the Fermi level rises through the gap, the defect's charge seems to go from +2 to 0, then −1, then −3. (+2/0) isn't settled, and came out 0.60 eV above the valence-band top and 1.99 eV below the conduction-band bottom. It takes more than one electron at once, but there the charge +1 lies 0.09 eV higher, so near that a negative U isn't shown. (0/−1) lies 0.90 eV above the valence-band top and 1.70 eV below the conduction-band bottom. (−1/−3) lies 2.10 eV above the valence-band top and 0.49 eV below the conduction-band bottom. It takes more than one electron at once (negative U), and there the charge −2 lies 0.17 eV higher.", "Counting from the valence-band top, the study from r²SCAN's energies, in the same gap, has (+2/+1) at 0.47 eV; (+1/0) at 0.68 eV; (0/−1) at 1.04 eV; (−1/−3) at 2.12 eV.", "At a charge of +2, with one unpaired electron and 64% of the atoms' spin on two S, it has 1 S at 2.06 Å and 1 Te at 2.47 Å, where Al had 3 S at 2.27 Å and 1 Te at 2.59 Å (of which 2 S are now 2.97 to 3.71 Å away), and lies 0.5 Å off the site, and one S atom has moved 1.4 Å away from the defect's site, and one S and one Te have formed a bond of 2.54 Å. At a charge of 0, with one unpaired electron and 55% of the atoms' spin on two S, it has 1 S at 2.12 Å and 1 Te at 2.52 Å, where Al had 3 S at 2.27 Å and 1 Te at 2.59 Å (of which 2 S are now 2.68 to 3.03 Å away), and lies 0.7 Å off the site. At a charge of −1, it has 2 S at 2.29 to 2.51 Å and 1 Te at 2.49 Å, where Al had 3 S at 2.27 Å and 1 Te at 2.59 Å (of which 1 S is now 3.34 Å away), and lies 1.0 Å off the site. At a charge of −3, it has 1 S at 2.10 Å and 1 Al at 2.20 Å, where Al had 3 S at 2.27 Å and 1 Te at 2.59 Å (of which 1 Te is now 3.43 Å away and 2 S are now 3.02 to 3.58 Å away), and lies 1.8 Å off the site, and one S atom has moved 1.0 Å away from the defect's site.", "At a charge of −3 at least one starting structure didn't settle, or rearranged the whole cell, and is left out.", "HSE06 often makes so wide a gap too narrow, by a few tenths of an eV or, in the widest, by over 2 eV, so levels may lie further from one edge or both than is given, and one just inside the true gap may be missed."], "on_the_method": {"known_error": "This sort of defect wasn't checked systematically, but donors' levels deeper than 0.1 eV were 0.3 eV from measured ones on average, and anion vacancies' 0.5 eV."}}, "run_times": {"this_property": ["Our DFT code, r²SCAN single point (8 atoms, 60 k-points): 9 s on 4 vCPUs (AMD EPYC).", "Our DFT code, HSE06 single point with band energies (8 atoms, 60 k-points, bands at 3 k-points): 64 s on 16 vCPUs (AMD EPYC).", "Our DFT code, r²SCAN single point with band energies (8 atoms, 5×5×5 k-mesh, bands at 4 k-points): 18 s on 4 vCPUs (AMD EPYC).", "Our DFT code, r²SCAN DFPT Γ-point phonons, permittivity and Born charges with their ground state (8 atoms, 96 k-points, further k-points of its own for the field's response): 30 s on 16 vCPUs (AMD EPYC).", "pydefect, finite-size charge corrections, 49 runs: 2 to 3 s each on 4 vCPUs, summing to 1.9 min.", "Its runs, timed or not, include those on the perfect crystal, and the semilocal search for the defect's structures."]}}